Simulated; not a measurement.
{"fragment": "CCCHCHO", "formula": "C4H2O", "face": "Cu(111)", "about": "Part of a network of reactions for the thermal atomic layer deposition of Cu on itself. The slab was cut from the crystal at rev-vdW-DF2's lattice (a = 3.608 Å), and is 6.2 Å thick, with its lowest 50% of atoms held. In rev-vdW-DF2's tests of this slab with Cl, CO and an adatom, a finer k-mesh than the energies' moved an energy of adsorption by up to 0.02 eV (1.4%), a wider cell (where the site was the same) by 0.03 eV (2.2%), and more held layers by 0.04 eV (3.0%), where the percentages are of those energies' mean size.", "method": "Plane-wave PAW DFT. rev-vdW-DF2 made the structures and vibrations, from starts that learned potentials proposed, and r²SCAN+rVV10, optB88-vdW and RPBE are single points on those structures. optB88-vdW is close kin to rev-vdW-DF2, so their agreement shows little, and RPBE has no dispersion, so it binds large fragments too weakly. A star marks what is adsorbed. Each fragment is alone in its cell on a clean face, where a film that grows is crowded and rough. Energies are electronic, with no zero-point energy unless they say so. The slab is Cu64, with its lowest 32 atoms held, in a cell of 0.90 nm² by 22.5 Å, with a dipole correction. Its k-mesh is 2×2 shifted for structures and 4×4 shifted for energies, which are extrapolated from a Gaussian smearing of 0.2 eV. Each energy had a search for lower electronic states. rev-vdW-DF2's also tested for a magnet, and the other methods have spin only where it found one. Free molecules and solids were relaxed in rev-vdW-DF2 too, in cells and meshes of their own, and each method has one cutoff for them and the slab. Atoms count as bonded within 1.22 times the sum of their covalent radii plus 0.1 Å, and hollows of different stacking aren't told apart. Wavenumbers are with the slab held still, so by the reduced mass the stretch of a bond to one of its atoms is too low, by up to about half where that atom is much the lighter.", "search": "The learned potential PET-MAD relaxed 112 starts, which were made by docking it at random sites. It then tried 96 changes to the lowest. Another learned potential relaxed 144 more starts. DFT relaxed 5 of the proposed structures.", "known_errors": ["Against 9 binding energies of H, O and small molecules on Ru, Rh and Ir, derived from measurements, the mean absolute error was 0.33 eV (29% of the mean size) in rev-vdW-DF2, 0.49 (43%) in r²SCAN+rVV10, 0.33 (29%) in optB88-vdW and 0.29 (25%) in RPBE. In rev-vdW-DF2, all of them were too strong. RPBE's error is mostly that of NH₃ and two alkanes, which it binds too weakly or not at all. In rev-vdW-DF2, 7 differences between them of over 0.2 eV (0.61 on average) were 25% off, and 100% had the right sign. So rev-vdW-DF2 missed our pass mark (0.2 eV and 25%, with differences under 50% off and 85% right in sign). Trends between faces are barely tested. No measured case had a halogen, a precursor or a large ligand, or was on Mo or a compound.", "A random 75 early fragments were searched again, about three times as hard and from another seed. In rev-vdW-DF2 that found a state over 0.1 eV lower (3% of a mean formation energy) in 6 of them, by at most 0.8 eV. The larger ones among them had had about 50 to 65 starts on PET-MAD, where later ones have 112."], "formation_energy_eV": {"reaction": "4 CH4(g) + H2O(g) → CCCHCHO* + 8 H2(g)", "rev-vdW-DF2": 6.57, "r²SCAN+rVV10": 6.87, "optB88-vdW": 6.42, "RPBE": 8.01, "range": "1.59 eV, 23% of their mean size (0.45 eV without RPBE)", "signs": "agree"}, "in_rev-vdW-DF2": {"bonded": "C to 3 Cu; O to 2 Cu", "bonds_to_the_slab_Å": {"C1–Cu(s)": [1.93, 2.04, 2.06], "O7–Cu(s)": [2.07, 2.2]}, "own_bonds_Å": {"C1–C2": 1.27, "C2–C3": 1.39, "C3–H4": 1.09, "C3–C5": 1.38, "C5–H6": 1.1, "C5–O7": 1.31}, "bader_charge_e": -1.0, "bader_charges_e": {"C1": -0.33, "C2": -0.35, "C3": 0.04, "H4": 0.06, "C5": 0.68, "H6": 0.05, "O7": -1.16}, "work_function_eV": {"clean": 5.02, "with_it": 4.45}, "d_band_centre_of_the_bonded_atoms_when_clean_eV": -2.44, "largest_move_of_a_slab_atom_Å": 0.1, "wavenumbers_cm-1": "68 90 126 206 218 224 309 342 408 516 690 762 899 970 1096 1239 1375 1456 1888 2996 3075", "poses_and_their_eV_above_it_on_the_structures_mesh": [["C to 3 Cu; O to 2 Cu", 0.0], ["C to 3 Cu; O to 2 Cu", 0.05], ["C to 3 Cu; C to 1 Cu; O to 2 Cu", 0.07], ["C to 3 Cu; C to 1 Cu; O to 1 Cu", 0.1]], "structure_Å": "C1 0.00 0.00 1.36; C2 0.55 -0.75 2.23; C3 1.17 -1.54 3.18; H4 0.94 -1.39 4.24; C5 2.09 -2.51 2.83; H6 2.54 -3.12 3.62; O7 2.48 -2.76 1.61; Cu(s) 0.01 -1.55 0.00; Cu(s) -1.25 0.76 0.09; Cu(s) 1.36 0.78 0.05; Cu(s) 1.32 -3.74 0.02; Cu(s) 2.66 -1.45 0.01"}, "run_times": ["a search for a fragment's poses with the learned potential PET-MAD (71 atoms): 687 s on 16 vCPUs (AMD EPYC).", "relaxations with a learned potential, and not DFT (71 atoms): 22 s on one shared H100.", "rev-vdW-DF2 relaxation of a slab, 6 runs (64 to 71 atoms): 33 to 522 s each on 16 vCPUs (AMD EPYC, Intel Xeon).", "rev-vdW-DF2 single point on a slab, with a search for lower electronic states, 3 runs (64 to 71 atoms): 61 to 594 s each on 16 vCPUs (AMD EPYC, Intel Xeon).", "r²SCAN+rVV10 single point on a slab, with a search for lower electronic states, 2 runs (64 to 71 atoms): 156 to 242 s each on 16 vCPUs (AMD EPYC, Intel Xeon).", "optB88-vdW single point on a slab, with a search for lower electronic states, 2 runs (64 to 71 atoms): 51 to 125 s each on 16 vCPUs (AMD EPYC, Intel Xeon).", "RPBE single point on a slab, with a search for lower electronic states, 2 runs (64 to 71 atoms): 42 to 58 s each on 16 vCPUs (AMD EPYC).", "rev-vdW-DF2 force constants of an adsorbate by finite differences in the DFT code, 2 runs (71 atoms): 297 to 553 s each on 16 vCPUs (AMD EPYC, Intel Xeon)."]}